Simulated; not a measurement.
{"formula": "Sb2S3", "space_group": "C2/m", "property": "band gap", "method": {"name": "HSE06, without phonons or spin–orbit coupling, but for the values that name the coupling", "program": "dft", "known_error": "In our tests on 150 semiconductors to which it gave 1 to 4 eV, HSE06 missed the measured gap by 0.3 eV on average, and was up to about 1 eV too narrow in ionic ones."}, "notes": ["The change that spin–orbit coupling makes to the gap is from HSE06 made self-consistent with it.", "In our tests on 16 gaps under 4 eV, HSE06 with the coupling was 0.2 eV narrower than measured on average, and it can be 1 eV narrower in an ionic crystal.", "Coordinates of k are in the reciprocal axes of the conventional cell."], "caution": "The crystal's structure or ground state is in some doubt; see the notes after the results.", "structure": {"cell": {"a": 13.762, "b": 3.805, "c": 11.176, "beta": 80.95}, "sites": [["Sb", "4i", 0.1284, 0, 0.4894], ["Sb", "4i", 0.2847, 0, 0.8319], ["S", "4i", 0.1342, 0, 1.0729], ["S", "4i", 0.2925, 0, 0.3682], ["S", "4i", 0.4263, 0, 0.6556]], "relaxed_in": "r²SCAN+rVV10", "starting_structure": "a guess, made by putting other elements into a known structure and scaling its cell"}, "values": {"band_gap_eV": 1.61, "gap_type": "direct", "valence_top_at": "zone-boundary point k = (1, 0, 0)", "conduction_bottom_at": "zone-boundary point k = (1, 0, 0)", "least_direct_gap_eV": 1.61, "band_gap_with_spin_orbit_eV": 1.56, "least_direct_gap_with_spin_orbit_eV": 1.56}, "measured": ["Measured on Sb2S3 (orthorhombic): band gap 1.7 eV (0 K, approximate).", "Measured on Sb2S3 (orthorhombic stibnite, Pnma): band gap 1.7 eV (single crystal, optical absorption).", "Measured on Sb2S3 (Pnma): band gap 1.62 eV.", "Measured on Sb2S3 (Pnma): smallest direct gap 1.72 eV (single crystal, optical absorption).", "Measured on Sb2S3 (Pnma): smallest direct gap 1.72 eV (single crystal, direct, optical absorption)."], "ground_state": {"method": "r²SCAN+rVV10", "program": "dft", "energy_above_hull_meV_per_atom": 50, "band_gap_eV": 1.23, "band_gap_with_spin_orbit_eV": 1.19, "magnetic_order": "none"}, "notes_on_the_results": {"notes": ["The remaining notes are on the crystal's structure and ground state.", "The crystal's relaxation moved far from the starting structure.", "Started from a learned potential's guess instead, DFT relaxes the crystal into another form, with space group C2/m and 26.08 Å³ per atom, which is 12 meV per atom lower.", "The crystal lies 50 meV per atom above another structure of this formula, one from the Materials Project in space group Pnma."]}, "run_times": {"this_property": ["HSE06 single point with band energies, 2 runs (10 atoms): 8 s (15 k-points, bands at 1 k-point) and 21 s (60 k-points, bands at 4 k-points) on 16 vCPUs (AMD EPYC).", "HSE06+SOC single point with band energies (10 atoms, 15 k-points, bands at 1 k-point): 67 s on 16 vCPUs (AMD EPYC).", "Together these used 26 vCPU-minutes."]}}